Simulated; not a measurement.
{"property": "core-level binding energies and their shifts (XPS)", "surface": "GaN(0001), with OH on three in four of the top Ga atoms and H₂O on the rest", "species": "The face's own top atoms, with nothing added.", "structure_from": "r²SCAN+rVV10 in our DFT code relaxed it.", "series": ["Core levels of hydroxylated (0001) faces of semiconductors, changing the compound", "Core levels of GaN(0001), changing how the surface is ended"], "slab": "The slab was cut from the bulk crystal, with 4 bilayers, and H on three in four of the back's N atoms, which fills its bands. The lowest 2 bilayers and those H are held. The top's arrangement is the lowest in DFT of several that annealing with the learned potential PET-MAD-S proposed. Here its cell has 48 N, 48 Ga, 24 H and 12 O in all, on 1.05 nm². The slab is undoped, so the field of the crystal's spontaneous polarisation isn't screened by carriers. The clean face is metastable, as a rearranged form of a slab of 132 atoms lies about 0.3 eV lower in r²SCAN+rVV10.", "definition": "A binding energy is the energy that takes one electron out of that atom's core shell, with the other electrons relaxed and the nuclei held, as in the main line of an X-ray photoelectron spectrum (XPS). It counts from the clean face's vacuum level, with the substrate's own lines held where they are on the clean face, as spectra are aligned in practice. A measured spectrum counts from the sample's Fermi level, and so lies several eV lower, so it's the distances between the lines here, the substrate's included, that compare with one. A shift is this line less the other, so that a positive one is a higher binding energy. Its initial-state part is the change in the depth of the shell's Kohn–Sham level without a hole, and its final-state part is the rest, which is negative where the hole is better screened. Satellites, multiplets and vibrations are left out.", "method": "Plane-wave PAW DFT in VASP 6.6.1, in r²SCAN, HSE06 and PBEsol, all on that one structure, with a cutoff of 450 eV, real-space projectors, Gaussian smearing of 0.05 eV, a shifted 2×2 mesh, and the Coulomb kernel cut off across the vacuum. The PAW files are N_GW, Ga_d, H and O. Each energy is the difference of two self-consistent total energies, with and without the hole (ΔSCF). The hole is spherical and has no spin, and the rest of the core is frozen. The runs have no spin. The electron leaves the slab. Our own classical correction turns the thin slab, with a hole in every cell, into a thick solid with one hole. It treats the hole as a charge in a layered dielectric (after Komsa and Pasquarello, Phys. Rev. Lett. 110, 095505, 2013), whose permittivity is the slab's own answer to a field in r²SCAN. With a hole the bands' fillings are held, with few or no empty bands, so VASP's warnings of too few bands and of their order are expected. The energy is minimised until a step gains under 3 meV, or for at most 16 steps (twice, if those still gain over 30), in PBEsol from the ground state's orbitals, and then in each other functional from the last one's. That aims at the state which grows out of the ground state, though where the hole pulls an empty level down, electrons can drift into it. HSE06 took one point of that mesh, plus r²SCAN's change from there to the whole mesh. Charges are Bader's, from critic2, and count the hole's own. They're only a rough guide to a shift, since a hole makes its atom's basin swell, and the border between two atoms of one element moves easily. A bond here is a distance within about 0.4 Å of the sum of two covalent radii.", "scale": "The calculation gives only differences, so each functional is made to match one measured line of each element, which no shift depends on: O 1s at 539.9 eV in H2O gas (as given by Ozaki et al., 2016); Ga 2p3/2 at 1116.4 eV from the Fermi level in gallium (as given by the X-Ray Data Booklet), with HSE06 made to match r²SCAN on GaMe3 gas instead; N 1s at 405.52 eV in NH3 gas (as given by Jana and Herbert, 2023). ", "known_errors": "Our lab check was on OH, water and small molecules on oxides, half of them on TiO₂. r²SCAN missed 14 measured shifts between two lines of one element in one sample by 0.30 eV on average, or 11% of their mean size (HSE06 by 0.31 eV and PBEsol by 0.29 eV), and by 1.1 at most, and had the right sign in 14 of the 14 of 0.2 eV or more. It missed 4 distances between lines of unlike elements by 0.34 eV on average, or 0.16% (HSE06 by 0.26 eV and PBEsol by 0.53 eV), and by 0.5 at most. That met our own marks. It had no case like this one, with such a species on this sort of substrate, so these values' errors may be larger. The scale of Ga is set in a metallic crystal, and carries over to other materials less well. On such scales r²SCAN's binding energies of gases were off from measurements by -0.1 to +0.1 eV for Sn, -1.2 to -0.3 eV for Ti, -1.1 to -0.3 eV for Cr, +0.3 to +0.4 eV for Fe and +0.2 to +0.9 eV for Co (at most 0.3%), and no other element was tested. A distance between such a line and another element's has that error too, and shifts between like compounds should be surer. On the molecules by which we chose the PAW files, r²SCAN's shifts differed on average from those of all-electron PySCF, whose whole core relaxes, by 0.03 eV for O (2%; 8 molecules; 0.05 eV in the final-state part alone), 0.04 eV for Ga (2%; 4 molecules; 0.29 eV in the final-state part alone) and 0.04 eV for N (1%; 8 molecules; 0.02 eV in the final-state part alone). In tests on a few insulators and semiconductors, a line moved by 0.03 eV on average and 0.16 at most with the holes twice as far apart, at the same coverage (21 holes, in PBEsol); by 0.03 eV on average and 0.10 at most with a thicker slab (9 holes, in PBEsol); by 0.01 eV on average and 0.08 at most with a finer k-mesh (15 holes, in PBEsol); by 0.03 eV on average and 0.13 at most with a cutoff of 600 eV and exact projectors (9 holes, in r²SCAN). Between our thin slabs of one compound, the distance of the substrate's own lines from each other varies by up to about 0.4 eV (0.7 in SrTiO₃). A line also depends on its structure: bonds 0.02 Å shorter moved one molecule's Hf 4f by 0.22 eV.", "substrate": {"about": "Its own lines are of a hole on one atom near the clean slab's middle, which is only 6 Å under its outermost atoms, moved by their initial-state shifts to the mean of that element's atoms there.", "doubt": "This polar slab has a field of its own, which tilted the inner levels by about 0.12 eV a bilayer in a PBEsol test of one ending. That lowers the top's lines against the substrate's own by roughly 0.2 eV, which isn't taken out, and can be most of a shift.", "binding_energy_eV": {"Ga 2p3/2": {"r²SCAN": 1122.23, "HSE06": 1122.35, "PBEsol": 1122.02}, "N 1s": {"r²SCAN": 402.21, "HSE06": 402.36, "PBEsol": 402.37}}, "standard_deviation_of_those_atoms'_levels_in_r²SCAN_eV": {"Ga": 0.08, "N": 0.02}, "electronic_permittivity_in_the_slab's_middle_in_r²SCAN": 5.4}, "lines": [{"line": "O 1s", "atom": "O1", "which_is": "O bonded to 2 H and Ga", "atoms_like_it_with_itself": 3, "bond_lengths_ang": {"H": [1.01, 1.02], "Ga": [1.94]}, "hydrogen_bonds": ["donated to O, 1.68 Å from the H", "donated to O, 1.66 Å from the H"], "height_over_the_clean_face's_outermost_heavy_atom_ang": 0.0, "binding_energy_eV": {"r²SCAN": 538.25, "HSE06": 538.3, "PBEsol": 538.1}, "in_r²SCAN": {"bader_charge_without_and_with_the_hole_e": [-1.34, -0.86], "range_of_the_like_atoms'_initial-state_shifts_from_this_one_eV": [-0.05, 0.09], "correction_for_the_hole's_images_already_included_eV": 3.11}}, {"line": "Ga 2p3/2", "atom": "Ga2", "which_is": "Ga bonded to O and 3 N", "atoms_like_it_with_itself": 12, "bond_lengths_ang": {"O": [1.85], "N": [1.94, 1.94, 1.95]}, "height_over_the_clean_face's_outermost_heavy_atom_ang": -1.8, "binding_energy_eV": {"r²SCAN": 1122.17, "HSE06": 1122.29, "PBEsol": 1121.97}, "shifts": [{"from": "the substrate's own line", "eV": {"r²SCAN": -0.06, "HSE06": -0.06, "PBEsol": -0.05}, "initial-state_part_in_r²SCAN_eV": -0.37, "final-state_part_in_r²SCAN_eV": 0.31}], "in_r²SCAN": {"bader_charge_without_and_with_the_hole_e": [1.69, 2.03], "range_of_the_like_atoms'_initial-state_shifts_from_this_one_eV": [-0.14, 0.47], "correction_for_the_hole's_images_already_included_eV": 2.92}}, {"line": "N 1s", "atom": "N3", "which_is": "N bonded to 4 Ga", "atoms_like_it_with_itself": 12, "bond_lengths_ang": {"Ga": [1.92, 1.93, 1.94, 1.95]}, "height_over_the_clean_face's_outermost_heavy_atom_ang": -2.5, "binding_energy_eV": {"r²SCAN": 402.23, "HSE06": 402.39, "PBEsol": 402.4}, "shifts": [{"from": "the substrate's own line", "eV": {"r²SCAN": 0.02, "HSE06": 0.02, "PBEsol": 0.02}, "initial-state_part_in_r²SCAN_eV": -0.17, "final-state_part_in_r²SCAN_eV": 0.19}], "in_r²SCAN": {"bader_charge_without_and_with_the_hole_e": [-1.61, -1.34], "range_of_the_like_atoms'_initial-state_shifts_from_this_one_eV": [-0.06, 0.25], "correction_for_the_hole's_images_already_included_eV": 2.87}}, {"line": "O 1s", "atom": "O4", "which_is": "O bonded to H and Ga", "atoms_like_it_with_itself": 9, "bond_lengths_ang": {"H": [0.97], "Ga": [1.85]}, "hydrogen_bonds": ["accepted from O, 1.67 Å from the H"], "height_over_the_clean_face's_outermost_heavy_atom_ang": 0.0, "binding_energy_eV": {"r²SCAN": 536.27, "HSE06": 536.26, "PBEsol": 536.25}, "in_r²SCAN": {"bader_charge_without_and_with_the_hole_e": [-1.28, -0.81], "range_of_the_like_atoms'_initial-state_shifts_from_this_one_eV": [-0.15, 0.18], "correction_for_the_hole's_images_already_included_eV": 3.1}}], "agreement_of_the_functionals": {"shifts_whose_sign_they_agree_on": 0, "shifts_whose_sign_they_disagree_on": 0, "other_shifts_within_0.1_eV_of_zero_in_one_or_more": 2, "their_mean_span": "0.01 eV, where the shifts are nearly zero"}, "structure": {"about": "In Å, with z along the outward normal. The atoms with lines are numbered, and the slab's nearest atoms follow.", "cell_ang": [[11.006, 0.0, 0.0], [-5.503, 9.531, 0.0], [0.0, 0.0, 22.0]], "atoms": ["O1 0.00 0.00 0.00", "Ga2 2.70 1.27 -1.82", "N3 1.81 6.03 -2.49", "O4 2.42 4.32 -0.01", "H 3.04 3.68 0.38", "H -0.86 0.47 0.23", "H 0.83 0.56 0.19", "H 0.89 3.68 0.19", "Ga 2.71 4.44 -1.83", "O 2.36 1.17 0.00", "Ga 2.71 7.62 -1.90", "Ga 1.80 6.04 -4.42", "N 4.53 1.29 -2.45", "N 1.80 2.85 -2.50", "Ga -0.02 -0.28 -1.92", "N 1.80 -0.33 -2.48", "Ga -0.02 6.09 -1.83", "H 2.85 0.42 0.36", "H 2.00 6.80 0.29", "O -2.42 1.04 -0.01", "O 0.04 3.16 -0.01", "H 3.65 6.77 0.20", "H 5.17 5.23 0.39", "O 0.22 6.30 -0.03", "N -0.95 1.32 -2.49", "O 2.80 7.31 0.03", "N 4.54 4.46 -2.47", "N -0.95 4.50 -2.49"]}, "run_times": ["the ground state of a slab in VASP, in PBEsol and then r²SCAN, with its answer to a field (132 atoms): 1,493 s on 16 vCPUs (AMD EPYC).", "the ground state of a slab in VASP, in PBEsol and then r²SCAN and then HSE06 (132 atoms): 3,615 s on 16 vCPUs (AMD EPYC).", "a core hole of a slab in VASP, in PBEsol and then r²SCAN, 6 runs (132 atoms): 454 to 888 s each on 16 vCPUs (AMD EPYC, Intel Xeon).", "a core hole of a slab in VASP, in PBEsol and then r²SCAN and then HSE06, 6 runs (132 atoms): 1,576 to 2,526 s each on 16 vCPUs (AMD EPYC, Intel Xeon)."]}